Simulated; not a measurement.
{"formula": "Th3AuC", "space_group": "Cmcm", "property": "Bader charges", "method": {"name": "r²SCAN, with Bader's analysis of the density", "program": "our DFT code", "known_error": "In our tests on over 100 crystals, our DFT code's and VASP's mean charges of an element differed by 0.01 e in the median, and by about 0.3 e at most, in perchlorates, where our DFT code's match a calculation with all the electrons."}, "notes": ["A Bader charge is not an oxidation state: in a salt it's usually smaller, and in an alloy it also counts how the atoms share the space.", "Our own script averages the atoms' charges, and gives any maximum of the density on a bond between two like atoms of a non-metal or metalloid to those atoms.", "Electrons between the atoms, as in an electride, count as an atom's unless the density has a maximum there.", "The values leave out spin–orbit coupling."], "values": {"mean_charges_e": {"Th": 1.32, "Au": -1.86, "C": -2.11}, "mean_basin_volumes_Å3": {"Th": 25.7, "Au": 30.6, "C": 15.8}}, "structure": {"cell": {"a": 3.806, "b": 12.707, "c": 10.221}, "sites": [["Th", "4c", 0, 0.0561, 0.25], ["Th", "8f", 0, 0.3701, 0.0515], ["Au", "4c", 0, 0.7533, 0.25], ["C", "4a", 0, 0, 0]], "relaxed_in": "r²SCAN", "starting_structure": "a calculated one from the Open Quantum Materials Database"}, "ground_state": {"method": "r²SCAN", "program": "our DFT code", "energy_above_hull_meV_per_atom": 0, "magnetic_order": "none"}, "run_times": {"this_property": ["Our DFT code, r²SCAN single point with Bader charges (10 atoms, 432 k-points): 38 s on 4 vCPUs (Intel Xeon)."]}}